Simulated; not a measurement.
{"formula": "CePtSn", "space_group": "P-62m", "property": "orbital make-up of the electronic states", "method": {"name": "r²SCAN, with Löwdin's projections of the states", "program": "our DFT code", "known_error": "In our tests on 61 crystals, our DFT code and VASP agreed within 0.05 eV on a centre and 1 point on a share nine times in ten, but another choice of orbitals often changes a share by 10 to 60% of itself, and typically moves a centre by 0.1 eV, or by 0.3 for an early metal's d and 0.7 for a metal's p."}, "notes": ["Our DFT code projects the states on free atoms' orbitals, made orthogonal by Löwdin's method, and our own script averages over energy, so counts and shares are approximate.", "A shell's centre is the mean energy of the middle 80% of its filled states, over all its element's atoms, and its marks are the means around their 10% and 90% points. Its count includes its share of the bonds, so a formally empty shell has one too.", "Energies are from the Fermi level, and states are counted down to −12 eV, or −17 for Ce 5d, Sn 5s and Sn 5p. A shell may have gaps between its marks, so its centre is a mean and needn't be a level. Weight in a distant band can pull a mark far out, and the centre too.", "Densities of states are of both spins, and are converged to about 5%, except beside narrow peaks and in dips. Those at the Fermi level are averaged over about 0.1 eV, so beside a steep edge they take in its tail.", "The rest of the states lies in shells that aren't named, such as most elements' outer s, or in no orbital, as between the atoms. Most metals' empty p shells aren't projected on, so their neighbours' counts and shares take in part of that weight.", "The d shell of Ce is wide enough to take in part of the neighbours' states, so its weight in the filled states and at the Fermi level can be too high.", "These states are calculated without spin–orbit coupling, which would split Ce 4f, Pt 5d and Sn 5p.", "The remaining notes are on the crystal's structure and ground state.", "r²SCAN leaves the 4f electron of trivalent Ce at the Fermi level, which can make an insulator a metal. A partly filled 4f shell has several states in r²SCAN, and a calculation can end in one that is up to 0.1 eV per atom above the lowest.", "r²SCAN can give a metal moments that are too large, or that the real one lacks, and can choose the wrong order."], "caution": "The crystal's structure or ground state is in some doubt; see the notes after the results.", "values": {"filled_shells": {"Ce 5d": {"electrons_per_atom": 2.2, "centre_eV": -2.98, "lower_mark_eV": -6.6, "upper_mark_eV": -0.6}, "Ce 4f": {"electrons_per_atom": 1.2, "centre_eV": -0.37, "lower_mark_eV": -2.3, "upper_mark_eV": -0.2}, "Pt 5d": {"electrons_per_atom": 8.9, "centre_eV": -3.82, "lower_mark_eV": -4.8, "upper_mark_eV": -2.6}, "Sn 5s": {"electrons_per_atom": 1.4, "centre_eV": -7.92, "lower_mark_eV": -9.8, "upper_mark_eV": -3.1}, "Sn 5p": {"electrons_per_atom": 2.7, "centre_eV": -3.17, "lower_mark_eV": -5.9, "upper_mark_eV": -0.9}}, "states_at_the_fermi_level_per_eV_per_atom": 0.32, "mean_states_per_eV_per_atom_in_ranges_from_the_fermi_level": {"−1.5 to 0 eV": 0.65, "−0.3 to 0 eV": 1.16, "0 to 0.3 eV": 0.45, "0 to 1.5 eV": 1.64}, "shares_at_the_fermi_level_percent": {"Ce 5d": 31, "Ce 4f": 30, "Sn 5p": 12, "Pt 5d": 10, "Sn 5s": 3, "the rest": 14}, "states_at_the_fermi_level_per_eV_per_atom_of_its_element": {"Ce 5d": 0.29, "Ce 4f": 0.28, "Pt 5d": 0.096, "Sn 5s": 0.031, "Sn 5p": 0.12}}, "structure": {"cell": {"a": 7.61, "c": 4.169}, "sites": [["Ce", "3f", 0.4138, 0, 0], ["Pt", "1a", 0, 0, 0], ["Pt", "2d", "1/3", "2/3", 0.5], ["Sn", "3g", 0.7496, 0, 0.5]], "relaxed_in": "r²SCAN", "starting_structure": "a calculated one from the Materials Project"}, "ground_state": {"method": "r²SCAN", "program": "our DFT code", "energy_above_hull_meV_per_atom": 0, "magnetic_order": "ferromagnetic", "kind_of_order_is_decided_in_this_method": false}, "notes_on_the_results": {"notes": ["Within 1.5 eV of the Fermi level the density of states, per eV and atom and averaged over about 0.1 eV, is highest (4.56) at the upper end of that range. Within 1.5 eV of the Fermi level it is lowest (0.30) at −0.50 eV.", "The remaining notes are on the crystal's structure and ground state.", "The magnetic order is undecided, since the lowest states are too close to rank with confidence.", "Spin–orbit coupling takes the ground state's density of states at the Fermi level from 0.32 to 0.39 per eV per atom."]}, "run_times": {"this_property": ["Our DFT code, r²SCAN single point with density of states (9 atoms, 324 k-points, 1,600-point k-mesh for the density of states, spin-polarised): 88 s on 16 vCPUs (AMD EPYC)."]}}